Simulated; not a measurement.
{"film": "amorphous In–Ga–Zn oxide (In:Ga:Zn = 1:2:1)", "defect": "one added H", "series": "Added H atoms in amorphous In–Ga–Zn oxide (In:Ga:Zn = 1:2:1), from site to site", "method": "Plane-wave PAW DFT in our DFT code, at the one k-point (¼, ¼, ¼) and at the film's own fixed lattice. r²SCAN found the structures, with the middle of a smooth cutoff at 330 eV in the searches and then at 540 eV. HSE06, DD-PBE0 and HISS are single points at those structures, at 510 eV. DD-PBE0 has 1/ε∞ = 0.287 of exact exchange, by the film's calculated ε∞, and HISS is a double range-separated hybrid. An even number of electrons was relaxed without spin, and then tested for a lower magnetic state in r²SCAN, but in the hybrids only at saddles with a narrow gap. \"HSE06, relaxed\" is no single point, but has each structure converged again in HSE06. At each charge DFT relaxed starting structures about the site, and for a full shell that stayed there a learned potential proposed more. The lowest form at the site was taken, which needn't be the lowest in the cell. Where hops were searched, it then settled, step by step, into any lower minimum that it reaches with its electrons kept, either over less than 0.2 eV or, if that minimum is no hop away, by a way no higher than its lowest hop. Values are for the settled form unless they say otherwise. H was searched throughout one sphere, of radius 3.5 Å about an O, so its forms lie at different places. At +1 it's a hydroxyl. At −1 it was searched as H⁻ on metal, and separately as a hydroxyl beside two electrons that metals trap within 4.2 Å of the H, and a level takes the lower of those in each method unless it says otherwise. That second search mostly began by drawing two metals together as the O between them made way. It had no learned potential, hops or settling, so how fast its form arises is unknown, and charge 0 wasn't started from it. A formation energy has the Fermi level at the conduction edge, counts O from ½O₂ and H from ½H₂ at rest, and has Kumagai and Oba's correction for a charge's images. A level (q/q′) is the Fermi level at which those charges tie. Levels are counted from the same method's conduction edge in the perfect cell, with its atoms at rest, so a negative one is in the gap and a positive one in the band. That edge is at Γ, from a 2×2×2 mesh. Electrons that spread over more than a quarter of the atoms are the band's, and give no value. Atoms' shares and charges, lengths and harmonic wavenumbers are r²SCAN's. A free energy adds the ideal gas and three modes for each atom that comes or goes, and no other change in the film's vibrations or edges. To see whether the glass itself had relaxed, each full shell's form was undone, with any missing O put back in the best of up to 25 holes. A form one hop away wasn't, and may include such a gain. It's the end of one of the lowest few hops, and others may end lower. In, Ga and Zn count as bonded to O within 2.65, 2.35 and 2.5 Å, and to H within 2.45, 2.2 and 2.25. A bond to O is broken or made if it passes that by 0.15 Å on both sides. Coordinates are in Å from the O, the vacant site, the H or the middle of two H.", "film's_making": "The film is modelled by 8 cubic, periodic and stoichiometric cells of 171 atoms, with no surface and no hydrogen of their own. A learned potential cooled each from a melt, at 10 K/ps from 1,900 to 700 K, at no pressure. r²SCAN relaxed the cells to zero pressure, though a cube keeps a shear stress of about 1 GPa, and aged them: it put a vacancy (neutral, and +2) or a proton at each O, or a hydride beside each metal atom, relaxed, undid that and relaxed again, and kept any form that was over 0.04 eV lower with no O–O or metal–metal bond. A wider search can still find lower ones. A sputtered or ALD film isn't made so, and its structure may differ.", "known_errors": "At 34 sites r²SCAN's search was repeated with twice the effort and another seed. Of their 60 forms, 49 kept their energy within 0.05 eV. Seven came out lower, by up to 0.4 eV (about 30% of r²SCAN's gap), and four higher, by up to 0.75. Forms in five compositions were relaxed again in cells eight times as large, in r²SCAN at the lower cutoff and with no new search. Some bare vacancies then gave their electrons to the band, and fell by 0.4 to 1.5 eV (30% of r²SCAN's gap or more), so the small cell can hold forms that a film wouldn't. They were all three neutral ones whose filled level lay within 0.3 eV of the conduction edge, three of 13 from there to 0.7, and seven of nine at +1 within 0.6, but none of 13 deeper forms. With electrons kept at the defect, 39 levels moved by 0.05 eV (root mean square; 4% of that gap), and 81 formation energies by 0.06, but 20 others, in which more than five atoms move over 0.5 Å, by 0.18 (15%). At the same structures, 16 r²SCAN levels differed in VASP by 0.04 eV, and 40 formation energies by 0.07 (root mean squares; 3 and 5% of the gap). From each method's conduction edge, 29 levels lay on average 0.57 eV higher in r²SCAN than in the RPA with G₀W₀'s edge, and 0.40 higher in HSE06 (19 and 14% of G₀W₀'s gap). DD-PBE0's and HISS's differed from the RPA's by 2 and 5% of it (root mean squares), though their gaps are 17% wider. Those tests were made before the hydroxyl was searched at −1. With about twice the starts its energy stayed within 0.05 eV at 17 of 24 sites, fell at six, by up to 0.3 eV (about 25% of r²SCAN's gap), and rose at one, by 0.4. A site then also starts from the whole cell's other minima, which lowered about one in eight, by a median of 0.3 eV and up to 1.2. Others may be missed by as much. In cells eight times as large, 20 forms with two electrons trapped beside one H were relaxed again too. Five of the nine whose filled level lay over r²SCAN's conduction edge or within 0.3 eV of it gave them to the band, but none of 11 deeper ones. With their electrons kept, their levels moved by 0.05 eV (root mean square; 3% of r²SCAN's gap). With the hydroxyl, 13 r²SCAN levels differed in VASP by 0.02 eV (2% of the gap), and 11 lay on average 0.57 eV over the RPA's, HSE06's 0.36 over, DD-PBE0's 0.04 under and HISS's 0.06 over (19, 12, 1 and 2% of G₀W₀'s gap). The correction for images puts its whole charge at the H, which by a model of two point charges lowers its level by about 0.02 eV.", "lab_check": "We found no measured thermodynamic level or formation energy of this defect in an amorphous film, so those and their trends with composition are unchecked. r²SCAN and HSE06 make H a shallow donor in crystalline ZnO, In₂O₃ and β-Ga₂O₃, as H or muonium is observed to be, while DD-PBE0 and HISS put its (+1/−1) level 0.3 eV under β-Ga₂O₃'s conduction edge. In dense amorphous InGaZnO₄ each method makes the lowest H⁺ stabler than the lowest H⁻ up to the conduction edge, in all eight cells, and in HSE06 no neutral atom was stable at any of 58 sites, as measured carriers and muons imply. A hydroxyl beside two trapped electrons, which was searched after that check, is stabler than the cell's lowest H⁺ at the edge in one of them in DD-PBE0 and HISS, and in none in r²SCAN or HSE06. With no bar set, H⁻'s filled level there (at the 50 or so sites where it stood out from the valence band) was on average 27% shallower in HSE06 than a measured state that grows with H but may be OH's, and 3 to 6% deeper in HISS and DD-PBE0. Five of hydrogen's harmonic wavenumbers in crystalline ZnO and In₂O₃ were 5.3% from measured ones in r²SCAN (root mean square, with the stretches' anharmonicity taken out), which just misses our bar of 5%. HSE06's gap of amorphous InGaZnO₄ is 21% under measured ones, and DD-PBE0's and HISS's are 8 to 9% over.", "cell": {"atoms": "In18 Ga36 Zn18 O99", "side_Å": 12.81, "film's_density_g/cm³": 5.66}, "site": "cell 7, site 159, an O that was chosen at random, apart from its cell's others", "cell's_gap_eV": {"r²SCAN": 1.63, "HSE06": 2.77, "DD-PBE0": 3.84, "HISS": 3.74, "HSE06, relaxed": 2.82}, "calculated_static_permittivity_in_the_correction": 12.2, "charges": [{"charge": "+1", "starting_structures": "62, of which 13 went to another place or bonding", "hydrogen_is": "a hydroxyl", "hydrogen": [{"nearest_O_Å": 1.001, "next_O_Å": 1.65, "between_those_O_Å": 2.62, "nearest_O's_metals": "Ga at 1.89 Å (5 O), Ga at 2.05 Å (5 O)", "Bader_charge_e": 0.62}], "from_the_chosen_site_Å": 1.14, "film's_change": {"furthest_move": "Zn by 0.54 Å", "move_over_0.5_Å": "1 Zn and 1 Ga", "bonds_broken": "2 Zn–O", "bonds_made": "1 Ga–O and 1 Zn–O"}, "atoms_within_3.5_Å_xyz": "H 0.00 0.00 0.00; O -0.71 0.68 0.19; O 1.22 -0.83 -0.73; Ga -2.37 -0.13 -0.20; Ga -0.08 2.20 -1.03; O -1.57 -1.32 -1.48; Zn 0.45 -0.67 -2.50; Zn -0.56 -1.32 2.32; O 1.61 2.23 -0.37; In 2.75 0.53 -0.23; O -2.06 -2.02 0.97; O -0.15 1.35 -2.75; O 0.93 -2.47 1.57; Ga 1.63 -2.64 -0.27; Ga -1.43 -2.91 -0.54", "H's_wavenumbers_cm⁻¹": [2995, 1249, 1001], "formation_energy_eV": {"r²SCAN": -0.88, "HSE06": -0.7, "DD-PBE0": -0.27, "HISS": -0.35, "HSE06, relaxed": -0.68}, "of_which_the_images'_correction_in_r²SCAN_eV": 0.11}, {"charge": "0", "searched_without": "any start from the hydroxyl beside trapped electrons, which with one electron may be a form too, and the lowest", "starting_structures": "2, of which 1 trapped their charge elsewhere in the film and 1 gave electrons to the conduction band", "no_form": "r²SCAN found none here, and the hybrids weren't tried."}, {"charge": "−1", "searched_as": "H⁻ on metal", "starting_structures": "45, of which 12 went to another place or bonding and 7 gave electrons to the conduction band", "hydrogen_is": "H on metal", "hydrogen": [{"nearest_O_Å": 2.594, "its_metals": "Ga at 1.56 Å (3 O), Zn at 2.21 Å (3 O)", "Bader_charge_e": -0.41}], "from_the_chosen_site_Å": 2.59, "film's_change": {"furthest_move": "O by 1.94 Å", "move_over_0.5_Å": "9 O, 3 Zn, 5 Ga and 1 In", "bonds_broken": "1 In–O, 5 Ga–O and 3 Zn–O", "bonds_made": "5 Ga–O and 4 Zn–O"}, "atoms_within_3.5_Å_xyz": "H 0.00 0.00 0.00; Ga 0.07 0.52 1.47; Zn 0.51 -2.14 -0.23; O 0.42 0.27 -2.55; Zn -1.45 0.58 -2.08; O 1.74 -1.73 1.18; O -2.68 -0.52 0.48; O 1.79 1.13 1.89; O -0.97 2.09 1.73; O -0.61 -0.63 2.78; O -1.23 -2.62 0.67; O 0.55 2.86 -0.74; O 0.07 -2.39 -2.03; Ga 1.10 1.92 -2.22; Ga -2.08 -1.49 2.00; Zn -2.45 -2.17 -0.77", "H's_wavenumbers_cm⁻¹": [1871, 724, 667], "formation_energy_eV": {"r²SCAN": 0.9, "HSE06": 0.79, "DD-PBE0": 0.35, "HISS": 0.5, "HSE06, relaxed": 0.75}, "of_which_the_images'_correction_in_r²SCAN_eV": 0.09}, {"charge": "−1", "searched_as": "a hydroxyl beside two trapped electrons", "starting_structures": "91, of which 28 gave electrons to the conduction band, 10 went to another place or bonding and 2 trapped their charge elsewhere in the film", "hydrogen_is": "a hydroxyl", "hydrogen": [{"nearest_O_Å": 1.017, "next_O_Å": 1.51, "between_those_O_Å": 2.52, "nearest_O's_metals": "Ga at 1.85 Å (4 O), Zn at 2.10 Å (4 O), Zn at 2.23 Å (3 O)", "Bader_charge_e": 0.62}], "trapped_electrons": {"of_the_highest_filled_level": "Ga with 3 O has 25% (and gains 0.68 e), Zn with 3 O has 22% (and gains 0.41 e)", "closest_of_those_metals": "Ga–Zn at 2.35 Å, against 3.03 in the perfect film"}, "from_the_chosen_site_Å": 2.51, "film's_change": {"furthest_move": "Zn by 1.10 Å", "move_over_0.5_Å": "2 Zn, 4 O and 1 Ga", "bonds_broken": "2 In–O, 5 Ga–O and 3 Zn–O", "bonds_made": "2 Ga–O and 3 Zn–O"}, "atoms_within_3.5_Å_xyz": "H 0.00 0.00 0.00; O 0.99 0.16 -0.18; O -1.39 -0.42 0.42; Ga 1.44 0.75 1.51; Zn 0.33 0.67 -2.24; Zn -1.06 -2.04 -0.91; Ga -0.72 -1.44 1.92; O 0.18 -2.50 0.51; Zn 1.84 -1.75 -0.40; O -0.87 -0.79 -2.52; O 0.76 -0.52 2.66; O 0.40 2.29 1.66; Ga -2.78 0.72 0.26; O -0.79 2.44 -1.67; O 1.58 -1.94 -2.27", "H's_wavenumbers_cm⁻¹": [2681, 1330, 1092], "trapped_electrons'_Kohn–Sham_level_eV": {"r²SCAN": -0.31, "HSE06": -0.86, "DD-PBE0": -1.78, "HISS": -1.35, "HSE06, relaxed": -0.97}, "formation_energy_eV": {"r²SCAN": 0.98, "HSE06": 0.76, "DD-PBE0": 0.33, "HISS": 0.49, "HSE06, relaxed": 0.71}, "of_which_the_images'_correction_in_r²SCAN_eV": 0.08, "relaxed_at_+1,_in_r²SCAN_at_the_lower_cutoff": {"over_the_form_given_at_+1_eV": 1.28, "film's_furthest_atom_from_its_first_place_Å": 0.8}}], "level_(+1/−1)_from_the_conduction_edge_eV": {"r²SCAN": 0.89, "HSE06": 0.73, "DD-PBE0": 0.3, "HISS": 0.42, "HSE06, relaxed": 0.7}, "that_level_with_each_form_at_−1_eV": {"searched as H⁻ on metal": {"r²SCAN": 0.89, "HSE06": 0.75, "DD-PBE0": 0.31, "HISS": 0.43, "HSE06, relaxed": 0.72}, "searched as a hydroxyl beside two trapped electrons": {"r²SCAN": 0.93, "HSE06": 0.73, "DD-PBE0": 0.3, "HISS": 0.42, "HSE06, relaxed": 0.7}}, "stable_charge_at_the_conduction_edge,_before_any_hop": {"r²SCAN": "+1", "HSE06": "+1", "DD-PBE0": "+1", "HISS": "+1", "HSE06, relaxed": "+1"}, "those_methods_agree_on_it": true, "notes": ["In the first form at −1, the film doesn't go back once the defect is undone, but in r²SCAN stays 0.58 eV over where it began.", "In the second form at −1, the film doesn't go back once the defect is undone, but in r²SCAN stays 0.31 eV over where it began."], "note_on_the_runs": "A run of rough relaxations has up to four, with the time of all and the steps of the longest.", "run_times": ["rough r²SCAN relaxations of a search, in our DFT code, 34 runs (171 to 172 atoms): 40 to 685 s each on 8 vCPUs (AMD EPYC).", "relaxations with a learned potential, and not DFT, 2 runs (172 atoms): 6 to 7 s each on one shared H100.", "r²SCAN relaxation and single point, in our DFT code, 6 runs (171 to 172 atoms): 147 to 765 s each on 8 vCPUs (AMD EPYC, Intel Xeon).", "single points in HSE06, DD-PBE0, HISS, with the search for lower states, in our DFT code, 3 runs (171 to 172 atoms): 39 to 54 s each on one H200.", "HSE06 relaxation and single point, in our DFT code, 3 runs (171 to 172 atoms): 22 to 26 s each on one H200.", "r²SCAN force constants by finite differences, in our DFT code, 3 runs (172 atoms): 255 to 1,089 s each on 8 vCPUs (AMD EPYC, Intel Xeon).", "the molecule H₂ in each method, in our DFT code (2 atoms): 43 s on one H200.", "rough r²SCAN relaxations of a search, in our DFT code, 25 runs (171 to 172 atoms): 135 to 4,021 s each on 4 vCPUs (AMD EPYC, Intel Xeon).", "single points in HSE06, DD-PBE0, HISS, with the search for lower states, in our DFT code (172 atoms): 44 s on one H100.", "HSE06 relaxation and single point, in our DFT code (172 atoms): 29 s on one H100.", "r²SCAN relaxation and single point, in our DFT code (171 atoms): 12 s on one H200.", "single points in r²SCAN, HSE06, DD-PBE0, HISS, with the search for lower states, in our DFT code (171 atoms): 122 s on one H200.", "single points in HSE06, with the search for lower states, in our DFT code (171 atoms): 40 s on one H200."]}